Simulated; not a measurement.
{"formula": "Ho2HgO4", "space_group": "C2/m", "property": "relaxed structure and formation energy", "method": {"name": "r²SCAN", "program": "our DFT code", "known_error": "On compounds of trivalent lanthanides with 4f in the core in our tests, it missed measured volumes by 1.5% and five formation enthalpies by 0.1 eV per atom on average. Its competing phases and elements may have used any of our builds. Put on one zero, their energies agreed within 0.13 meV per atom in nine of ten, but about one magnetic run in fifty ended in another state."}, "notes": ["A learned potential took the relaxation's first steps, and DFT finished it. No distortion of lower symmetry was looked for, except any that an order of spins or orbitals brings, so the crystal may be unstable against one.", "The values with spin–orbit coupling rest on a further run, with no atom moved. All the others leave it out.", "The hull is built from a list of measured and predicted phases of these elements, in the same method. Most of those were relaxed by a learned potential and then loosely by DFT, which in a few left the potential's cell as it was.", "A label such as Ho1 counts that element's sites, in the structure's order.", "Our list of phases has no other structure of this formula, so none was compared.", "Ho is calculated as trivalent, with its 4f electrons held in the core, so their moment and levels are left out. Its PAW file is pslibrary's, regenerated with an added f projector that was set by agreement with VASP.", "Holding 4f in the core leaves false steps in formation energy from one lanthanide to the next. In our tests against measurement, and relative to La₂O₃, the sesquioxides in plain r²SCAN are bound too weakly by 0.4 eV for each Pr, 0.25 for Nd and 0.1 for Sm, and too strongly by up to 0.1 for Tb to Er and 0.2 for Tm. Gd's and Lu's, with 4f in the valence, are 0.15 and 0.2 too weak on that scale. The steps are smaller in alloys. The energy above the hull mostly cancels these steps. A frozen 4f shell overstates the lanthanides' contraction. In our r²SCAN tests against measured cells, insulators' volumes were typically 2% too large with Pr or Nd and 1 to 2% too small with Dy to Tm, against 0.5% too large with Y, La or Lu.", "The gap in r²SCAN is usually too narrow, but the 4f levels that are left out, above all Pr's and Tb's, can really lie inside a wide gap, and make the real one narrower still.", "Its values with spin–orbit coupling are our DFT code's without it, plus the changes that VASP finds in r²SCAN, since our DFT code can't add it with our PAW files that hold 4f electrons in the core."], "structure": {"cell": {"a": 13.477, "b": 3.58, "c": 10.008, "beta": 122.64}, "sites": [["Ho", "4i", 0.1188, 0, 0.4617], ["Ho", "4i", 0.3401, 0, 0.1993], ["Hg", "4i", 0.3869, 0, 0.8387], ["O", "4i", 0.0825, 0, 0.6526], ["O", "4i", 0.2669, 0, 0.3872], ["O", "4i", 0.298, 0, 0.946], ["O", "4i", 0.4653, 0, 0.7181]], "relaxed_in": "r²SCAN", "before_relaxation": {"source": "a measured one from the Crystallography Open Database", "space_group": "C2/m", "cell": {"a": 13.552, "b": 3.609, "c": 10.05, "beta": 122.53}, "sites": [["Ho", "4i", 0.119, 0, 0.4609], ["Ho", "4i", 0.3398, 0, 0.1989], ["Hg", "4i", 0.3855, 0, 0.837], ["O", "4i", 0.08, 0, 0.651], ["O", "4i", 0.266, 0, 0.384], ["O", "4i", 0.298, 0, 0.945], ["O", "4i", 0.467, 0, 0.722]]}}, "values": {"formation_energy_eV_per_atom": -2.949, "energy_above_hull_meV_per_atom": 0, "band_gap_eV": 2.71, "gap_is_direct": false, "least_direct_gap_eV": 2.77, "density_g_per_cm3": 9.71, "volume_Å3_per_atom": 14.52, "magnetic_order_without_4f_moments": "none", "formation_energy_with_spin_orbit_eV_per_atom": -2.941, "band_gap_with_spin_orbit_eV": 2.71, "least_direct_gap_with_spin_orbit_eV": 2.78, "dimensions_of_bonding": 3, "is_polar": false, "nearest_neighbours_Å": {"Hg–O": 1.99, "Ho–O": 2.2}, "neighbours": {"Ho1 and Ho2": "7 O at 2.20 to 2.55 Å", "Hg": "4 O (2 at 1.99 and 2 at 2.75 Å, the nearest two 176° apart) [HgO₄, with angles of 81, 85, 92 and 176°]", "O1": "4 Ho (2 at 2.20, 1 at 2.21 and 1 at 2.31 Å)", "O2": "4 Ho (2 at 2.31, 1 at 2.48 and 1 at 2.55 Å) and 2 Hg at 2.75 Å", "O3 and O4": "1 Hg at 1.99 Å and 3 Ho at 2.28 to 2.42 Å"}, "shortest_distances_of_other_pairs_Å": {"Hg–Hg": 3.02, "Ho–Hg": 3.38, "Ho–Ho": 3.58}, "lowest_mixture_of_other_formulas": [{"formula": "Ho2O3", "space_group": "Ia-3", "share_of_atoms": 0.714, "formation_energy_eV_per_atom": -3.946, "structure_is_from": "the Materials Project"}, {"formula": "HgO", "space_group": "Pnma", "share_of_atoms": 0.286, "formation_energy_eV_per_atom": -0.403, "structure_is_from": "the Materials Project"}], "energy_above_that_mixture_meV_per_atom": -15}, "measured": ["Measured at an unlisted temperature: a = 13.552 Å, b = 3.609 Å, c = 10.050 Å and β = 122.53° (Soll and Müller-Buschbaum, Journal of the Less Common Metals, 1991; COD 2002575). The relaxed volume is 1.9% smaller. In the measured cell, the relaxed fractional coordinates put every atom within 0.04 Å of its measured place.", "Measured: volume 14.80 Å³/atom (diffraction)."], "notes_on_the_results": {"notes": ["Through its 7 O, Ho1 shares edges with 9 Ho and 3 Hg, and corners with 1 Ho and 2 Hg. Through its 7 O, Ho2 shares edges with 8 Ho and 2 Hg, and corners with 1 Ho and 2 Hg. Through its 4 O, Hg shares edges with 5 Ho, and corners with 4 Ho and 2 Hg (Hg–O–Hg 81°).", "The formation energy is relative to hcp Ho (taken without spin, though weak 5d moments would lower that metal by about 20 meV per atom in r²SCAN with 4f frozen), solid Hg and O₂ molecules.", "The relaxed crystal is itself among the listed phases, one from the Materials Project, and the Materials Project or the COD lists a sample in its space group.", "No moments survive from a start with parallel spins.", "The band gap is indirect, from a point near k = (1, 0.33, 0) to Γ. The least direct gap lies at Γ. Here k is in the reciprocal axes of the conventional cell.", "In VASP's r²SCAN, the gap with spin–orbit coupling is 2.71 eV, against 2.71 eV without it."]}, "run_times": {"relaxation_and_ground_state": ["Our DFT code, r²SCAN single point (14 atoms, 54 k-points, spin-polarised): 14 s on 4 vCPUs (AMD EPYC).", "Our DFT code, r²SCAN single point (14 atoms, 225 k-points): 9 s on 16 vCPUs (AMD EPYC).", "Our DFT code, r²SCAN relaxation (14 atoms, 54 k-points, 5 steps): 6 s on 16 vCPUs (AMD EPYC).", "Our DFT code, r²SCAN single point with band energies (14 atoms, 54 k-points, bands at 106 k-points): 7 s on 16 vCPUs (AMD EPYC).", "Our DFT code, r²SCAN single point with band energies (14 atoms, 54 k-points, bands at 40 k-points): 13 s on 4 vCPUs (AMD EPYC)."]}}